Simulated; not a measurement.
{"material": "amorphous Si₇₀P₃₀ oxide", "nominal_atomic_percent": {"O": 68.25, "P": 9.52, "Si": 22.22}, "how_its_cells_were_made": "The learned potential PET-MAD-S 1.6 cooled 6 melts of about 104 atoms (starting temperature 3900 to 4500 K) at 85 to 99 K/ps, with its pressure corrected to DFT's, to 45% of their starting temperature, and then to 300 K in a few ps. VASP, in r²SCAN+rVV10 without spin, then relaxed each glass's atoms and volume at 0 K. Springs kept the hot anions from pairing. So fast a quench leaves more disorder than a real glass has, and the composition may really crystallise or unmix.", "cell": "Number 1 of 6. One cell's values scatter about the glass's.", "atoms_in_the_cell": {"O": 69, "P": 10, "Si": 22}, "structure": {"method": "A learned potential's quench, last relaxed in r²SCAN+rVV10 by our DFT code.", "cubic_cell_side_angstrom": 11.227, "positions_angstrom": {"O": [[4.34, 4.83, 7.38], [7.39, 8.36, 5.07], [8.46, 5.72, 8.31], [5.66, 0.03, 5.86], [1.56, 8.78, 1.92], [2.16, 6.67, 3.27], [9.79, 9.06, 5.03], [8.49, 10.23, 7.35], [8.56, 9.14, 2.9], [4.55, 0.21, 8.15], [7.2, 3.54, 11.22], [9.72, 0.95, 0.31], [11.04, 5.19, 7.37], [2.94, 4.56, 10.78], [8.1, 3.99, 3.98], [7.56, 8.89, 0.49], [4.66, 2.87, 0.66], [2.02, 0.15, 8.99], [8.05, 7.99, 9.32], [0.26, 7.08, 5.66], [2.73, 2.64, 5.66], [0.99, 11.21, 2.33], [0.54, 6.54, 0.98], [2.63, 10.79, 6.48], [10.32, 6.8, 10.01], [0.47, 0.58, 5.17], [5.77, 10.94, 3.0], [1.99, 2.61, 8.25], [8.45, 5.53, 0.04], [1.63, 9.65, 4.26], [6.61, 4.07, 8.29], [4.88, 7.5, 7.44], [5.62, 8.75, 9.75], [8.04, 10.83, 4.52], [9.98, 2.51, 5.28], [5.71, 4.11, 4.86], [5.2, 2.29, 6.94], [3.02, 4.29, 3.73], [6.61, 5.9, 6.57], [8.33, 4.02, 6.56], [5.07, 8.68, 1.57], [9.89, 7.8, 7.54], [4.98, 8.52, 3.9], [10.41, 4.56, 0.47], [4.54, 3.01, 9.35], [1.41, 4.89, 5.41], [6.25, 3.81, 2.42], [10.22, 1.41, 2.99], [3.92, 6.77, 9.69], [3.32, 10.41, 2.67], [6.9, 0.93, 7.96], [7.51, 10.54, 9.72], [2.49, 1.93, 10.65], [3.08, 6.88, 0.87], [5.27, 5.39, 0.34], [7.03, 7.11, 2.39], [0.46, 9.53, 6.62], [3.3, 9.18, 8.6], [3.97, 6.31, 5.31], [8.93, 3.12, 1.52], [7.89, 0.75, 2.12], [6.72, 1.95, 4.1], [9.52, 7.3, 1.37], [0.22, 1.6, 9.76], [4.71, 6.11, 2.86], [9.17, 0.9, 8.87], [0.93, 2.93, 3.89], [10.19, 5.13, 4.96], [9.25, 3.15, 10.13]], "P": [[8.06, 11.15, 8.4], [0.1, 5.56, 5.99], [5.56, 0.79, 7.1], [1.79, 10.07, 2.75], [7.49, 4.97, 7.43], [8.34, 9.27, 4.46], [6.6, 3.49, 3.88], [1.69, 1.66, 9.31], [8.84, 4.03, 0.19], [2.08, 3.56, 4.75]], "Si": [[9.89, 1.67, 10.11], [7.16, 8.99, 10.17], [10.23, 6.2, 0.35], [5.5, 7.5, 2.68], [1.29, 10.5, 5.62], [5.89, 3.94, 0.82], [9.28, 7.08, 8.84], [3.45, 5.88, 3.84], [11.05, 1.76, 4.29], [10.63, 8.38, 6.26], [7.08, 0.47, 3.49], [5.06, 3.54, 7.96], [4.92, 6.14, 6.59], [9.23, 1.54, 1.73], [3.11, 10.66, 8.01], [4.44, 8.06, 8.89], [4.77, 9.73, 2.81], [8.18, 8.05, 1.73], [1.76, 7.16, 1.75], [3.8, 5.91, 11.05], [3.62, 3.1, 10.68], [9.18, 3.88, 5.18]]}}, "density": {"method": "The volume that VASP's r²SCAN+rVV10 gave after the learned potential's quench.", "known_error": "It was 4% from the measured density (root mean square) in 45 oxide glasses and dense films.", "g_per_cm3": 2.38}, "thermal_conductivity": {"method": "Calculated by the harmonic theory of Allen and Feldman, in r²SCAN+rVV10 without spin, by our plane-wave PAW DFT code. That relaxed the cell's atoms again at its volume, to 0.003 eV/Å, and found its force constants by perturbation theory, at 500 eV and Γ. They were interpolated to 4×4×4 wavevectors, with the long-ranged forces of the Born charges. A mode's diffusivity sums its couplings to the others by the heat flux, and we gave that sum's delta function a Gaussian's standard deviation of 1.5 meV, which is four spacings of the lower half of the modes. The modes have Bose–Einstein statistics, and the structure is frozen at every temperature. Anharmonicity, the long free paths of sound waves, any electrons' heat and a film's interfaces are left out.", "known_error": "It usually reads low, and it failed its check on films. For about 55 bulk oxide glasses at room temperature, it gave a median 0.8 of the measured value, and 0.65 to 1.1 for eight in ten. About a quarter of those were measured as diffusivities, which we multiplied by our own heat capacities. For 19 oxide and nitride films the median was 0.8 too, but that range was 0.5 to 1.6, and it predicted the changes between one laboratory's films no better than assuming none. In–Zn and In–Ga–Zn oxides read 0.45 to 0.75, and no oxide of Hf or Zr could be checked. Other temperatures are nearly unchecked, and the cold values can be much lower still, as Si₃N₄'s was at 100 K.", "cautions": ["Some of these results are doubtful; see the notes after them."], "at_300_k_w_per_m_k": 0.868, "along_x_y_and_z_at_300_k_w_per_m_k": [0.977, 0.858, 0.77], "by_temperature_w_per_m_k": {"100 K": 0.446, "150 K": 0.609, "200 K": 0.722, "250 K": 0.805, "300 K": 0.868, "400 K": 0.956, "500 K": 1.01, "600 K": 1.05}, "notes_on_the_results": {"cautions": ["In this cell, some interpolated modes away from Γ are imaginary, and are left out."]}}, "dielectric_response": {"method": "Perturbation theory in r²SCAN+rVV10 by our DFT code, on a shifted 2×2×2 mesh, with the ions' part from the harmonic modes at Γ. One soft mode can dominate that part in a cell.", "known_error": "These weren't themselves checked against measurements. In 356 oxide cells both constants were a median 2% above those of a method in VASP, whose static constant erred by about 25% against measured oxides. That one was 1.6 to 1.8 times too high for five of nine films with much La or Zr, and only 0.4 to 0.6 of the four highest measured constants, those of Nb₂O₅, SrTa₂O₆, LaLuO₃ and a bismuth borate.", "electronic_dielectric_constant": 2.24, "static_dielectric_constant": 4.3, "mean_born_charges_e": {"O": -1.57, "P": 3.5, "Si": 3.35}}, "run_times": ["r²SCAN+rVV10 relaxation, perturbation theory with a field and Allen–Feldman sums in our DFT code (101 atoms): 381 s on 16 vCPUs (AMD EPYC)."]}